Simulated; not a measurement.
{"fragment": "Ir", "formula": "Ir", "covered_by": "I*, 4 in the cell, or 3.9 a nm²", "face": "IrAl(110)", "about": "Part of a network of reactions for the thermal atomic layer deposition of IrAl on itself. The slab was cut from the crystal at rev-vdW-DF2's lattice (a = 3.006 Å), and is 6.5 Å thick, with its lowest 50% of atoms held and Al and Ir outermost. In rev-vdW-DF2 it had the lowest surface energy, by only 1 to 3%, of 8 endings of 5 low-index faces that aren't polar, each in its smallest cell, at chemical potentials midway between those of the film's equilibria with its two neighbouring solids. In rev-vdW-DF2's tests of this slab with Cl, CO and an adatom, a finer k-mesh than the energies' moved an energy of adsorption by up to 0.04 eV (2.2%), a wider cell (where the site was the same) by 0.02 eV (1.0%), and more held layers by 0.08 eV (4.1%), where the percentages are of those energies' mean size.", "method": "Plane-wave PAW DFT in our DFT code. rev-vdW-DF2 made the structures and vibrations, from starts that learned potentials proposed, and r²SCAN+rVV10, optB88-vdW and RPBE are single points on those structures. optB88-vdW is close kin to rev-vdW-DF2, so their agreement shows little. RPBE has no dispersion, so it binds large fragments too weakly, to the slab and to each other. A star marks what is adsorbed. Energies are electronic, with no zero-point energy unless they say so. PET-MAD ran with D3 dispersion. The slab is Al32Ir32, with its lowest 32 atoms held, in a cell of 1.02 nm² by 22.5 Å, with a dipole correction. Its k-mesh is 2×2 shifted for structures and 3×3 for energies, which are extrapolated from a Gaussian smearing of 0.2 eV. Each energy had a search for lower electronic states. rev-vdW-DF2's also tested for a magnet, and the other methods have spin only where it found one. In a bond or a structure the slab's atoms are marked (s) and the layer's (l), and z is from the slab's highest atom under the layer alone. Atoms count as bonded within 1.22 times the sum of their covalent radii plus 0.1 Å, and hollows of different stacking aren't told apart. Wavenumbers are with the slab held still, so by the reduced mass the stretch of a bond to one of its atoms is too low, by up to about half where that atom is much the lighter. The layer is held still too, so the stretch of a heavy atom's bond to one of its light atoms can be several times too low. The layer's copies are spectators, and whatever the equation names is added to them. Every structure has that same count, which stay whole on the slab but are arranged anew, and its energy is taken against the layer alone, as its own search arranged it, which needn't be the lowest way. What is added can squeeze the spectators into the rest of a small cell, which can cost more than on a wide face at this coverage. Only a metal atom that is added, bare or in a complex, may bond to spectators, and not if one of its ligands is their like. Any other bond to one counts as another species, and so as another step. Whether such a layer would form, or last at a process's temperature, isn't tested here.", "the_layer_alone_in_rev-vdW-DF2": {"copies_by_their_bonds": {"I to 1 Al and 2 Ir": 4}}, "known_errors": ["Against 9 binding energies of H, O and small molecules on Ru, Rh and Ir, derived from measurements, the mean absolute error was 0.33 eV (29% of the mean size) in rev-vdW-DF2, 0.49 (43%) in r²SCAN+rVV10, 0.33 (29%) in optB88-vdW and 0.29 (25%) in RPBE. In rev-vdW-DF2, all of them were too strong. RPBE's error is mostly that of NH₃ and two alkanes, which it binds too weakly or not at all. In rev-vdW-DF2, 7 differences between them of over 0.2 eV (0.61 on average) were 25% off, and 100% had the right sign. So rev-vdW-DF2 missed our pass mark (0.2 eV and 25%, with differences under 50% off and 85% right in sign). Trends between faces are barely tested. No measured case had a halogen, a precursor or a large ligand, or was on Mo or a compound.", "That check is of clean faces. Among spectators only two values were checked, water's binding among O on Ru and CO's barrier to burning among O on Rh (with 0.44 of a layer, against the measured 0.5), and the mean absolute error was 0.18 eV (20% of the mean size) in rev-vdW-DF2, 0.33 (37%) in r²SCAN+rVV10, 0.18 (21%) in optB88-vdW and 0.27 (30%) in RPBE. These are too few for a pass.", "A lower arrangement may exist. A fragment that is no step's reactant has seldom had such a start.", "Of 161 random states and tops on covered faces, a search twice as long from another seed found one lower by over 0.1 eV for 29 (18%), by 1.12 eV at most, and only a higher one for 25. It found one for 1 of the 2 that had none.", "In 14 random cases with no spin in the narrower cells, VASP's r²SCAN+rVV10 gave the saddles' heights over their two ends within 0.008 eV of this program's on average (1.0% of their mean size), and 0.04 eV at worst."], "search": "The learned potential PET-MAD relaxed 72 starts, and then 48 changes to the lowest. Some were set aside, as a spectator rose out of contact with the slab (4 starts). Another learned potential relaxed the lowest again. DFT relaxed 4 of the proposed structures.", "reaction": "Ir(solid) → Ir*", "its_energy_eV": {"covered": {"rev-vdW-DF2": 1.38, "r²SCAN+rVV10": 1.51, "optB88-vdW": 1.26, "RPBE": 1.34, "range": "0.25 eV, 18% of their mean size (0.25 eV without RPBE)", "signs": "agree"}, "clean": {"rev-vdW-DF2": 1.71, "r²SCAN+rVV10": 1.82, "optB88-vdW": 1.55, "RPBE": 1.53}}, "rise_from_the_clean_face_eV": {"rev-vdW-DF2": -0.32, "r²SCAN+rVV10": -0.31, "optB88-vdW": -0.29, "RPBE": -0.19, "range": "0.13 eV, 47% of their mean size (0.03 eV without RPBE)", "signs": "agree"}, "in_rev-vdW-DF2": {"bonded": "Ir to 2 Al and 2 Ir; Ir to a spectator's I (×2)", "bonded_on_the_clean_face": "Ir to 2 Al and 2 Ir", "bonds_to_the_slab_Å": {"Ir1–Al(s)": [2.4, 2.4], "Ir1–Ir(s)": [2.88, 2.88]}, "bader_charge_e": -1.03, "work_function_eV": {"the_layer_alone": 4.55, "with_it": 4.59}, "wavenumbers_cm-1": "102 130 136", "to_the_nearest_spectators_Å": ["Ir1–I(l) 2.63", "Ir1–I(l) 2.63", "Ir1–I(l) 4.81"], "structure_Å": "Ir1 0.00 0.00 1.73; Al(s) 0.81 1.35 -0.08; Al(s) -0.81 -1.35 -0.08; Ir(s) -1.78 1.25 -0.15; Ir(s) 1.78 -1.25 -0.15; I(l) -2.47 -0.54 2.47; I(l) 2.47 0.55 2.47; I(l) -1.25 -4.62 2.23"}, "run_times": ["a search for a fragment's layers with the learned potential PET-MAD (74 atoms): 1,020 s on 16 vCPUs (AMD EPYC).", "anneals by molecular dynamics, and relaxations with a learned potential, and not DFT (68 atoms): 159 s on one shared H100.", "relaxations with a learned potential, and not DFT, 2 runs (68 to 69 atoms): 1 to 2 s each on one shared H100.", "rev-vdW-DF2 relaxation of a slab in our DFT code, 8 runs (68 to 69 atoms): 50 to 207 s each on 16 vCPUs (AMD EPYC, Intel Xeon).", "rev-vdW-DF2 single point on a slab in our DFT code, with a search for lower electronic states, 3 runs (68 to 69 atoms): 51 to 206 s each on 16 vCPUs (AMD EPYC).", "a search for a fragment's poses with the learned potential PET-MAD (65 atoms): 38 s on 16 vCPUs (AMD EPYC).", "a search for a fragment's poses among spectators with the learned potential PET-MAD (69 atoms): 303 s on 16 vCPUs (Intel Xeon).", "r²SCAN+rVV10 single point on a slab in our DFT code, with a search for lower electronic states, 2 runs (68 to 69 atoms): 110 to 140 s each on 16 vCPUs (AMD EPYC).", "optB88-vdW single point on a slab in our DFT code, with a search for lower electronic states, 2 runs (68 to 69 atoms): 28 to 53 s each on 16 vCPUs (AMD EPYC).", "RPBE single point on a slab in our DFT code, with a search for lower electronic states, 2 runs (68 to 69 atoms): 19 to 34 s each on 16 vCPUs (AMD EPYC).", "rev-vdW-DF2 force constants of an adsorbate by finite differences in our DFT code (69 atoms): 73 s on 16 vCPUs (AMD EPYC)."]}